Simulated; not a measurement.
{"formula": "Ir4SnSi3", "space_group": "Pm", "property": "Bader charges", "method": {"name": "r²SCAN, with Bader's analysis of the density", "program": "our DFT code", "known_error": "In our tests on over 100 crystals, our DFT code's and VASP's mean charges of an element differed by 0.01 e in the median, and by about 0.3 e at most, in perchlorates, where our DFT code's match a calculation with all the electrons."}, "notes": ["Sites are numbered by element in the order of the structure's list, and are given only where an element's atoms differ by 0.05 e or more.", "A Bader charge is not an oxidation state: in a salt it's usually smaller, and in an alloy it also counts how the atoms share the space.", "Our own script averages the atoms' charges, and gives any maximum of the density on a bond between two like atoms of a non-metal or metalloid to those atoms.", "Electrons between the atoms, as in an electride, count as an atom's unless the density has a maximum there.", "The values leave out spin–orbit coupling."], "values": {"mean_charges_e": {"Ir": -1.2, "Sn": 0.89, "Si": 1.3}, "charges_of_unlike_sites_e": {"Ir1": -1.45, "Ir2": -1.02, "Ir3": -1.29, "Ir4": -1.04, "Si1": 1.48, "Si2": 1.0, "Si3": 1.43}, "mean_basin_volumes_Å3": {"Ir": 20.0, "Sn": 15.4, "Si": 9.6}}, "structure": {"cell": {"a": 5.588, "b": 3.486, "c": 6.389, "beta": 90.96}, "sites": [["Ir", "1a", 0, 0, 0], ["Ir", "1a", 0.4911, 0, 0.0574], ["Ir", "1b", 0.0234, 0.5, 0.5506], ["Ir", "1b", 0.4975, 0.5, 0.4314], ["Sn", "1a", 0.6895, 0, 0.6869], ["Si", "1a", 0.1917, 0, 0.3397], ["Si", "1b", 0.2979, 0.5, 0.8519], ["Si", "1b", 0.8201, 0.5, 0.1938]], "relaxed_in": "r²SCAN", "starting_structure": "a calculated one from the Open Quantum Materials Database"}, "ground_state": {"method": "r²SCAN", "program": "our DFT code", "energy_above_hull_meV_per_atom": 105, "magnetic_order": "none"}, "run_times": {"this_property": ["Our DFT code, r²SCAN single point with Bader charges (8 atoms, 672 k-points): 20 s on 16 vCPUs (Intel Xeon)."]}}